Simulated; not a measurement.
{"formula": "Na2TcI6", "space_group": "R-3", "property": "effective masses", "method": {"name": "r²SCAN+rVV10 without spin–orbit coupling or phonons, as the bare bands' conductivity masses, averaged over each edge's carriers at 300 K", "program": "The DFT code and BoltzTraP2 26.3.1", "known_error": "We have no test on magnets, whose masses depend strongly on the functional."}, "notes": ["A carrier's mass is the harmonic mean over directions.", "The distance to the next band is the least at one k-point, among the states within 0.1 eV of the edge.", "The masses are averaged over magnetic domains.", "Spin–orbit coupling on its heavy atoms can change the masses markedly.", "The moments are held in their order, which a real crystal may have lost at 300 K. Another order, even of nearly the same energy, can halve or double a heavy mass.", "The remaining notes are on the crystal's structure and ground state.", "Without a U, the gap in r²SCAN+rVV10 of a compound with moments on an open d shell can be several times too narrow.", "With spin–orbit coupling a gap in r²SCAN+rVV10 is usually too narrow, so it needn't be nearer the real one than the gap without.", "r²SCAN+rVV10 can choose the wrong magnetic order, or give one to a crystal that really has none."], "caution": "The crystal's structure or ground state is in some doubt; see the notes after the results.", "values": {"electron_mass_mₑ": 2.9, "electron_masses_by_direction_mₑ": {"in the ab plane": 3.3, "along c": 2.4}, "electron_density_of_states_mass_mₑ": 4.2, "effective_density_of_conduction_states_at_300_K_per_cm3": 2.2e+20, "distance_to_the_next_conduction_band_of_its_spin_eV": 0.02, "hole_mass_mₑ": 0.99, "hole_masses_by_direction_mₑ": {"in the ab plane": 1.8, "along c": 0.51}, "hole_density_of_states_mass_mₑ": 1.1, "effective_density_of_valence_states_at_300_K_per_cm3": 2.8e+19, "distance_to_the_next_valence_band_of_its_spin_eV": 0.12}, "structure": {"cell": {"a": 7.55, "c": 19.514}, "sites": [["Na", "6c", 0, 0, 0.3195], ["Tc", "3a", 0, 0, 0], ["I", "18f", 0.0275, 0.3069, 0.0835]], "relaxed_in": "r²SCAN+rVV10", "starting_structure": "a calculated one, made by putting other elements into a structure from the Materials Project or the Crystallography Open Database and relaxing it with the learned potential PET-OMat"}, "ground_state": {"method": "r²SCAN+rVV10", "program": "dft", "energy_above_hull_meV_per_atom": 9, "magnetic_order": "antiferromagnetic"}, "notes_on_the_results": {"notes": ["The magnetic cell is twice as large as the crystal's primitive cell. That folds the bands, so the next band can be the same one, brought from another wavevector.", "The remaining notes are on the crystal's structure and ground state.", "The ground state's band edges weren't searched for again with spin–orbit coupling, so its gap with that may be too wide."]}, "run_times": {"this_property": ["r²SCAN+rVV10 single point with band energies, 7 runs (18 atoms, 64 k-points, spin-polarised): from 36 s (bands at 1 k-point) to 3.3 min (bands at 320 k-points) on 16 vCPUs (Intel Xeon), summing to 14 min.", "BoltzTraP2, band interpolation and Boltzmann transport (18 atoms, 20 bands, 694 irreducible k-points): 31 s on 4 vCPUs (Intel Xeon).", "Together these used 3.7 vCPU-hours."]}}